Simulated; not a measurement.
{"formula": "Cs2Zn3S4", "space_group": "Ibam", "property": "Bader charges", "method": {"name": "r²SCAN+rVV10, with Bader's analysis of the density", "program": "our DFT code", "known_error": "In our tests on over 100 crystals, our DFT code's and VASP's mean charges of an element differed by 0.01 e in the median, and by about 0.3 e at most, in perchlorates, where our DFT code's match a calculation with all the electrons."}, "notes": ["A Bader charge is not an oxidation state: in a salt it's usually smaller, and in an alloy it also counts how the atoms share the space.", "Our own script averages the atoms' charges, and gives any maximum of the density on a bond between two like atoms of a non-metal or metalloid to those atoms.", "The remaining notes are on the crystal's structure and ground state.", "The gap in r²SCAN+rVV10 is typically 20 to 30% too narrow, by our tests."], "values": {"mean_charges_e": {"Cs": 0.81, "Zn": 0.92, "S": -1.1}, "mean_basin_volumes_Å3": {"Cs": 34.1, "Zn": 13.2, "S": 29.5}}, "structure": {"cell": {"a": 5.785, "b": 11.265, "c": 13.848}, "sites": [["Cs", "8j", 0.2337, 0.3796, 0], ["Zn", "4a", 0, 0, 0.25], ["Zn", "8g", 0, 0.2743, 0.25], ["S", "16k", 0.2213, 0.1329, 0.1561]], "relaxed_in": "r²SCAN+rVV10", "starting_structure": "a calculated one from the Materials Project"}, "ground_state": {"method": "r²SCAN+rVV10", "program": "our DFT code", "energy_above_hull_meV_per_atom": 0, "magnetic_order": "none"}, "run_times": {"this_property": ["Our DFT code, r²SCAN+rVV10 single point with Bader charges (18 atoms, 128 k-points): 16 s on 16 vCPUs (AMD EPYC)."]}}